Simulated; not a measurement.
{"material": "amorphous Ge₃₉Sb₁₂Se₂₇S₂₂", "nominal_atomic_percent": {"Ge": 39.0, "S": 22.0, "Sb": 12.0, "Se": 27.0}, "how_its_cells_were_made": "A learned potential (a NEP) cooled 6 melts of about 100 atoms (starting temperature 1200 K) at 0.7 K/ps, under 0.3 GPa, and another, PET-MAD, annealed them. VASP, in r²SCAN+rVV10 without spin, then relaxed each glass's atoms and volume at 0 K. The melts were cooled under a load, which was chosen to bring six trial glasses near their measured densities. So fast a quench leaves more disorder than a real glass has, and the composition may really crystallise or unmix.", "cell": "Number 4 of 6. One cell's values scatter about the glass's.", "atoms_in_the_cell": {"Ge": 39, "S": 22, "Sb": 12, "Se": 27}, "structure": {"method": "A learned potential's quench, last relaxed in r²SCAN+rVV10 by our DFT code.", "cubic_cell_side_angstrom": 13.788, "positions_angstrom": {"Ge": [[5.06, 0.07, 5.93], [12.84, 7.12, 4.49], [5.42, 5.62, 8.42], [3.31, 4.31, 8.95], [1.78, 9.35, 5.76], [13.17, 10.21, 5.95], [2.34, 2.06, 2.95], [5.81, 7.57, 9.89], [2.9, 8.09, 7.64], [8.15, 6.53, 1.33], [7.16, 0.05, 3.11], [2.93, 5.65, 3.32], [11.93, 2.03, 5.55], [3.33, 2.55, 7.23], [13.59, 3.45, 6.68], [2.03, 10.81, 2.62], [9.75, 12.4, 10.92], [8.52, 12.65, 1.45], [0.02, 5.21, 1.3], [5.8, 7.03, 5.04], [7.69, 4.03, 2.18], [4.77, 13.63, 2.3], [7.54, 5.07, 7.18], [4.27, 3.53, 0.46], [12.28, 10.53, 9.77], [10.69, 4.6, 13.5], [2.18, 12.97, 13.75], [5.84, 2.29, 6.74], [8.75, 10.22, 1.8], [5.55, 10.15, 3.86], [2.38, 8.82, 0.64], [7.72, 1.87, 10.06], [9.52, 3.6, 7.52], [10.01, 10.43, 12.39], [2.67, 1.06, 10.62], [7.03, 4.96, 12.26], [1.6, 6.21, 8.77], [5.6, 12.83, 9.35], [1.3, 8.9, 11.51]], "S": [[0.34, 9.4, 13.44], [3.39, 9.13, 12.25], [10.2, 3.48, 5.41], [7.03, 5.21, 4.99], [7.42, 1.99, 3.9], [3.35, 10.69, 4.73], [4.33, 3.57, 2.78], [13.3, 5.05, 3.41], [12.55, 1.63, 3.48], [1.37, 7.59, 4.43], [4.15, 6.39, 6.54], [5.71, 1.45, 9.02], [0.83, 0.93, 11.99], [9.23, 1.54, 8.36], [4.06, 12.6, 7.55], [3.47, 0.18, 4.21], [0.25, 3.08, 0.69], [3.57, 1.14, 0.8], [10.67, 9.91, 0.62], [11.47, 9.08, 11.26], [9.07, 6.08, 12.83], [7.74, 4.15, 10.24]], "Sb": [[9.84, 9.42, 4.13], [8.41, 8.29, 9.94], [1.8, 0.55, 8.17], [13.06, 5.99, 7.28], [12.02, 13.02, 3.16], [11.45, 13.49, 6.85], [10.77, 5.49, 9.06], [6.72, 8.73, 0.61], [4.95, 6.73, 12.28], [0.23, 3.36, 12.0], [8.59, 11.0, 8.78], [8.91, 0.78, 12.36]], "Se": [[10.55, 13.71, 0.87], [9.19, 6.92, 7.43], [12.32, 6.35, 13.67], [2.18, 6.15, 0.88], [0.81, 6.64, 10.99], [7.64, 9.77, 12.15], [4.44, 9.31, 8.96], [13.71, 2.41, 8.81], [6.71, 9.02, 5.8], [12.46, 9.77, 3.53], [12.05, 12.77, 10.47], [0.84, 10.23, 9.52], [1.93, 3.52, 5.54], [10.97, 10.24, 7.77], [9.94, 12.86, 4.87], [6.67, 12.32, 5.0], [11.32, 3.12, 11.7], [10.08, 3.53, 1.69], [3.4, 3.36, 11.13], [6.81, 3.03, 13.73], [4.08, 13.07, 11.29], [4.81, 7.35, 2.94], [9.79, 7.03, 3.06], [1.01, 13.11, 2.15], [7.02, 13.11, 13.39], [13.68, 12.62, 5.69], [4.11, 11.52, 1.29]]}}, "density": {"method": "The volume that VASP's r²SCAN+rVV10 gave after the learned potential's quench.", "known_error": "It was about 4% under the measured density in 32 chalcogenide glasses and films.", "g_per_cm3": 4.52}, "thermal_conductivity": {"method": "Calculated by the harmonic theory of Allen and Feldman, in r²SCAN+rVV10 without spin, by our plane-wave PAW DFT code. That relaxed the cell's atoms again at its volume, to 0.003 eV/Å, and found its force constants by perturbation theory, at 300 eV and Γ. They were interpolated to 4×4×4 wavevectors, with the long-ranged forces of the Born charges. A mode's diffusivity sums its couplings to the others by the heat flux, and we gave that sum's delta function a Gaussian's standard deviation of 0.46 meV, which is four spacings of the lower half of the modes. The modes have Bose–Einstein statistics, and the structure is frozen at every temperature. Anharmonicity, the long free paths of sound waves, any electrons' heat and a film's interfaces are left out.", "known_error": "It usually reads low, and it failed its check on changes. For about 35 chalcogenide glasses and films at room temperature, it gave a median of about 0.75 of the measured value, and 0.6 to 1.15 for eight in ten. Most bulk selenides read about 0.7, as did Ge₂Sb₂Te₅, the best-measured film, while one laboratory's films and two Te-rich glasses mostly read high. It followed the changes among bulk Ge–Ga–Se glasses, but among like tellurides it did worse than assuming none. Other temperatures are unchecked, and many such glasses soften or crystallise below 600 K.", "at_300_k_w_per_m_k": 0.209, "along_x_y_and_z_at_300_k_w_per_m_k": [0.203, 0.21, 0.214], "by_temperature_w_per_m_k": {"100 K": 0.183, "150 K": 0.198, "200 K": 0.204, "250 K": 0.207, "300 K": 0.209, "400 K": 0.211, "500 K": 0.212, "600 K": 0.213}}, "dielectric_response": {"method": "Perturbation theory in r²SCAN+rVV10 by our DFT code, on one shifted k-point, with the ions' part from the harmonic modes at Γ. One soft mode can dominate that part in a cell.", "known_error": "These weren't checked against measurements, and defect levels in a quenched cell's gap can inflate them. In 99 chalcogenide cells the electronic constant was a median 6% above that of a method in VASP, and the static one 9%. In this cell, the program warned that the k-points may be too few for this response.", "electronic_dielectric_constant": 11.5, "static_dielectric_constant": 26.5, "mean_born_charges_e": {"Ge": 2.06, "S": -2.25, "Sb": 1.99, "Se": -2.04}}, "run_times": ["r²SCAN+rVV10 relaxation, perturbation theory with a field and Allen–Feldman sums in our DFT code (100 atoms): 807 s on 16 vCPUs (AMD EPYC)."]}